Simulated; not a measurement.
{"formula": "Ca6Ge2O", "space_group": "P2_1/c", "property": "band gap", "method": {"name": "HSE06, without phonons or spin–orbit coupling, but for the values that name the coupling", "program": "dft"}, "notes": ["Coordinates of k are in the reciprocal axes of the conventional cell."], "caution": "The crystal's structure or ground state is in some doubt; see the notes after the results.", "values": {"band_gap_eV": 0.84, "gap_type": "indirect", "valence_top_at": "zone-boundary point k = (0.5, 0, 0)", "conduction_bottom_at": "Γ", "least_direct_gap_eV": 1.16, "least_direct_gap_at": "zone-boundary point k = (0.5, 0, 0)", "band_gap_with_spin_orbit_eV": 0.84}, "structure": {"cell": {"a": 6.779, "b": 6.91, "c": 11.775, "beta": 125.1}, "sites": [["Ca", "4e", 0.1741, 0.0142, 0.2442], ["Ca", "4e", 0.2381, 0.7151, 0.0366], ["Ca", "4e", 0.3221, 0.2024, 0.0376], ["Ge", "4e", 0.2604, 0.0425, 0.7502], ["O", "2a", 0, 0, 0]], "relaxed_in": "r²SCAN", "starting_structure": "a calculated one from the Alexandria database"}, "ground_state": {"method": "r²SCAN", "program": "dft", "energy_above_hull_meV_per_atom": 65, "band_gap_eV": 0.58, "magnetic_order": "none"}, "notes_on_the_results": {"notes": ["Spin–orbit coupling doesn't change the gap in r²SCAN on this structure, and so is taken not to change HSE06's.", "The remaining notes are on the crystal's structure and ground state.", "Learned potentials relaxed some other structures of this formula and put them higher, and DFT didn't calculate them, so one may still be lower."], "on_the_method": {"known_error": "In our tests on 27 semiconductors to which it gave under 1 eV, HSE06 missed the measured gap by 0.2 eV on average."}}, "run_times": {"this_property": ["HSE06 single point with band energies (18 atoms, 36 k-points, bands at 6 k-points): 46 s on 32 vCPUs (AMD EPYC).", "r²SCAN+SOC single point with band energies (18 atoms, 36 k-points, with a search for the band edges over many further k-points): 44 s on 16 vCPUs (AMD EPYC).", "Together these used 36 vCPU-minutes.", "Of these, the runs added for a study of the band edges with spin–orbit coupling (methods run: r²SCAN+SOC) used 12 vCPU-minutes.", "A calculation may also rest on runs that weren't added for it."]}}